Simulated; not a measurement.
{"material": "amorphous SiO₂/largely crystalline HfO₂ with an oxide layer of 50% Al and 50% La", "family": "dipole layers between amorphous silica and largely crystalline hafnia", "design": {"dopant": "Al", "codopant": "La", "share": 50}, "added_cations_1e14_per_cm2": {"Al": 3.63, "La": 3.63}, "method": "Learned potentials made this structure. NEP89 quenched the two films, and PET-MAD relaxed them, and then, with every mass set to 25 u, melted the middle of the stack at 5000 K, held it at 3200 K for 4.5 ps, cooled it to 1400 K in 9 ps and then to 100 K, and relaxed it. r²SCAN at 500 eV (PAW, Γ point, dipole correction) then relaxed it for up to 12 steps, towards 0.12 eV/Å. Atoms tagged 0 stayed where the potentials put them, and those tagged 2 moved as one body. The undoped stacks' and crystalline oxides' values were calculated beforehand in the DFT code, with the same PAW files. A threshold shift is the vacuum step of a blank, which is the same stack with a layer of HfO₂, less this stack's.", "check_against_measurements": "This method missed its check: for six elements, differences between mean shifts were 0.32 V off, where 0.25 was allowed and predicting no change gives 0.44. That supports a large change's direction, and not its size. The other quantities are unchecked. Measured with Al alone, in other stacks: +40 mV for each 10¹⁴/cm² (Suarez-Segovia et al., IEEE Electron Device Letters), and +0.12 V for 0.56 nm of its oxide (Zheng et al., IEEE Transactions on Electron Devices, 2022).", "limits": "There is no silicon channel, gate metal or fixed charge, and the layer was put at the interface by hand. The potentials have no explicit long-range electrostatics. PET-MAD's energies favour large dipoles more than r²SCAN's do, so it probably exaggerates differences between layers. The slab's free faces can set its gap. The melt's height is fixed by an assumed volume for each oxide, which the added thickness mostly repeats.", "note": "This is one small glass. Its step scatters from glass to glass by 0.6 to 1.2 V, depending on the layer, so only the mean of many is a prediction. A state's shares are as the DFT code divides it among the atoms, and another division would give other shares.", "zero_of_the_shifts": "The blank only adds HfO₂ to HfO₂, which should shift nothing, yet its vacuum step lies 0.26 ± 0.05 V from that of the stack with no layer, for an unknown cause. So the zero of these shifts is unsure by about that much, and those from the blank were mostly more negative than the measured ones.", "threshold_shift_of_all_cells_V": {"mean": -0.405, "standard_error": 0.08, "cells": 128, "mean_from_the_stack_with_no_layer": -0.14}, "r2SCAN": {"vacuum_step_hafnia_less_silica_eV": -1.674, "slab_gap_eV": 3.743, "highest_filled_state_shares": {"O": 0.94, "Si": 0.02, "Hf": 0.0, "La": 0.02, "Al": 0.01}, "lowest_empty_state_shares": {"O": 0.4, "Si": 0.0, "Hf": 0.6, "La": 0.0, "Al": 0.0}, "threshold_shift_V": 0.18, "largest_force_left_eV_per_angstrom": 0.106, "dopants": {"Al": {"effective_coordination_number": 4.27, "oxygen_bond_angstrom": 1.813, "share_of_its_oxygens_on_Si": 0.53, "share_of_its_oxygens_on_Hf": 0.47}, "La": {"effective_coordination_number": 5.28, "oxygen_bond_angstrom": 2.431, "share_of_its_oxygens_on_Si": 0.74, "share_of_its_oxygens_on_Hf": 0.16}}, "Si_O_Si_bridges": 39, "oxygens_on_one_Si": 18, "O_O_bonds": 0}, "HSE06_on_that_structure": {"vacuum_step_hafnia_less_silica_eV": -1.811, "slab_gap_eV": 4.791}, "structure_from_the_learned_potentials": {"cell_angstrom": [10.5, 10.5, 29.0], "elements": "O Si Si O O Si Si O O Si O O Si O O O O O Si O O O O O O O O O Si O O Si O O O Si Si O O O Si O O O Si O O Si O O Si Si Si O Si O O O O Si O O Si Si Si O Si Si O O O O Hf Hf O Hf Hf O O O Hf Hf O O O O O O O O O O Hf O O O Hf Hf Hf O O O O O O Hf O Hf O O O O O O O O O Hf Hf Hf O O O Hf O O O Hf O O Hf Hf Hf O O Hf O O Hf O O Hf O Hf La O O Al O La O Al La Al O O La O O O O Al O O", "tags": "10001011111010010011000010101010111011110000100001011100011010100010011012111211221212221212222112122111222112121122222121111112121121222211112211111111111111111111", "positions_angstrom": [[10.293, 0.152, 9.99], [2.773, 7.508, 6.26], [5.548, 6.995, 7.064], [3.584, 1.217, 8.005], [2.589, 1.702, 10.39], [3.217, 6.475, 8.77], [8.892, 4.106, 9.947], [3.136, 3.344, 12.316], [2.879, 9.638, 9.801], [6.32, 7.708, 14.017], [8.553, 2.551, 9.335], [2.497, 7.604, 7.86], [2.41, 1.903, 12.005], [8.548, 8.969, 6.102], [0.393, 4.509, 6.839], [0.521, 7.431, 17.437], [6.854, 7.806, 7.576], [10.115, 5.268, 9.202], [3.473, 0.634, 9.557], [0.728, 7.695, 14.583], [9.142, 8.653, 8.672], [6.147, 5.694, 6.302], [2.276, 0.732, 5.873], [8.913, 0.657, 7.639], [2.888, 0.683, 12.902], [10.33, 0.14, 5.495], [3.602, 7.202, 14.775], [8.212, 4.478, 7.546], [3.589, 7.297, 13.126], [4.796, 1.503, 5.723], [9.523, 3.851, 11.39], [2.027, 4.667, 6.792], [3.005, 6.96, 10.273], [2.901, 9.636, 16.014], [6.081, 2.573, 10.465], [0.05, 9.358, 9.093], [5.946, 4.05, 9.841], [4.862, 0.392, 10.362], [6.752, 0.868, 12.455], [2.634, 8.377, 12.307], [6.69, 4.342, 7.003], [7.545, 0.778, 5.379], [4.416, 7.71, 6.108], [2.776, 3.269, 6.383], [6.19, 1.027, 10.982], [5.593, 3.934, 8.145], [2.401, 5.958, 5.824], [9.656, 5.201, 7.654], [9.346, 6.672, 7.043], [8.222, 3.883, 15.0], [8.824, 0.057, 6.107], [4.158, 4.586, 12.378], [10.357, 7.606, 15.948], [0.784, 8.286, 10.134], [1.202, 10.078, 6.2], [2.55, 5.073, 8.28], [4.798, 6.534, 8.424], [9.229, 1.559, 14.171], [4.893, 4.75, 10.903], [6.364, 1.635, 6.136], [7.394, 4.801, 10.004], [6.475, 1.238, 7.718], [9.336, 2.745, 15.26], [3.366, 1.736, 6.49], [7.773, 1.135, 8.701], [0.888, 9.844, 7.79], [2.309, 8.391, 10.655], [8.456, 7.984, 7.368], [6.737, 3.186, 5.891], [0.882, 2.26, 12.408], [7.405, 0.344, 10.044], [1.851, 8.677, 5.607], [4.279, 8.51, 19.571], [4.476, 2.278, 23.195], [7.952, 7.284, 17.984], [7.978, 8.7, 19.48], [0.898, 3.411, 19.505], [2.725, 1.13, 23.62], [10.055, 9.618, 12.94], [5.189, 7.478, 12.829], [2.723, 10.196, 22.092], [6.228, 10.194, 22.09], [1.298, 1.663, 18.776], [4.476, 3.531, 21.614], [0.263, 3.555, 14.998], [6.228, 8.822, 23.56], [9.726, 8.82, 23.572], [7.987, 8.783, 21.609], [2.723, 4.543, 15.754], [2.723, 6.382, 23.621], [5.703, 8.818, 15.066], [4.476, 0.807, 21.805], [9.723, 4.941, 22.096], [7.975, 6.059, 21.801], [6.227, 1.129, 23.618], [2.721, 9.944, 19.861], [7.971, 3.504, 19.546], [4.475, 7.529, 23.192], [9.657, 5.987, 18.189], [0.967, 8.783, 21.609], [7.978, 3.533, 21.612], [9.487, 2.233, 19.551], [6.168, 4.765, 19.926], [8.001, 10.241, 18.091], [0.975, 0.81, 21.803], [2.722, 4.942, 22.099], [4.474, 6.056, 21.806], [2.653, 0.462, 17.648], [1.981, 1.758, 16.271], [6.227, 3.571, 23.567], [6.22, 0.987, 16.303], [7.978, 0.81, 21.8], [0.64, 4.309, 17.714], [9.757, 4.754, 19.947], [0.974, 3.532, 21.616], [2.721, 8.822, 23.56], [6.225, 6.381, 23.619], [7.978, 2.277, 23.194], [6.225, 4.943, 22.096], [6.019, 0.601, 18.16], [4.476, 8.781, 21.609], [2.674, 7.398, 19.387], [0.848, 9.901, 17.844], [6.307, 6.089, 18.21], [9.29, 8.785, 15.531], [4.586, 9.554, 17.813], [6.219, 9.936, 19.968], [7.977, 7.529, 23.192], [9.473, 6.181, 16.062], [9.721, 3.569, 23.57], [1.004, 8.524, 19.389], [4.422, 5.349, 15.627], [0.972, 7.53, 23.193], [2.774, 4.189, 19.817], [9.722, 6.377, 23.621], [9.726, 10.191, 22.094], [9.725, 1.126, 23.621], [0.973, 6.058, 21.805], [4.588, 3.465, 19.269], [6.452, 2.279, 19.233], [9.378, 1.96, 16.699], [9.861, 0.736, 18.267], [2.725, 3.572, 23.571], [0.974, 2.276, 23.198], [9.384, 1.114, 11.722], [6.702, 6.341, 14.87], [5.029, 4.488, 17.522], [4.293, 8.526, 16.134], [7.652, 8.388, 13.431], [7.473, 0.057, 14.75], [3.053, 5.826, 12.598], [8.337, 5.602, 14.788], [0.57, 4.642, 12.889], [9.466, 8.12, 13.646], [4.854, 6.982, 16.991], [9.789, 7.415, 19.674], [1.374, 10.317, 14.333], [6.037, 7.436, 19.627], [4.141, 1.685, 18.437], [9.306, 6.262, 13.44], [7.96, 4.762, 17.988], [1.47, 3.472, 16.301], [4.95, 4.606, 13.78], [9.742, 9.942, 19.954]]}, "structure_after_r2SCAN": {"cell_angstrom": [10.5, 10.5, 29.0], "elements": "O Si Si O O Si Si O O Si O O Si O O O O O Si O O O O O O O O O Si O O Si O O O Si Si O O O Si O O O Si O O Si O O Si Si Si O Si O O O O Si O O Si Si Si O Si Si O O O O Hf Hf O Hf Hf O O O Hf Hf O O O O O O O O O O Hf O O O Hf Hf Hf O O O O O O Hf O Hf O O O O O O O O O Hf Hf Hf O O O Hf O O O Hf O O Hf Hf Hf O O Hf O O Hf O O Hf O Hf La O O Al O La O Al La Al O O La O O O O Al O O", "tags": "10001011111010010011000010101010111011110000100001011100011010100010011012111211221212221212222112122111222112121122222121111112121121222211112211111111111111111111", "positions_angstrom": [[10.31, 0.166, 9.957], [2.773, 7.508, 6.26], [5.548, 6.995, 7.064], [3.584, 1.217, 8.005], [2.584, 1.784, 10.324], [3.217, 6.475, 8.77], [8.863, 4.126, 9.918], [2.981, 3.493, 12.189], [2.809, 9.696, 9.734], [6.215, 7.821, 13.827], [8.524, 2.561, 9.32], [2.497, 7.604, 7.86], [2.387, 1.986, 11.932], [8.548, 8.969, 6.102], [0.393, 4.509, 6.839], [0.447, 7.486, 17.116], [6.854, 7.806, 7.576], [10.115, 5.268, 9.202], [3.448, 0.672, 9.54], [0.652, 7.602, 14.235], [9.142, 8.653, 8.672], [6.147, 5.694, 6.302], [2.276, 0.732, 5.873], [8.913, 0.657, 7.639], [2.979, 0.808, 12.812], [10.33, 0.14, 5.495], [3.496, 7.322, 14.613], [8.212, 4.478, 7.546], [3.503, 7.4, 12.98], [4.796, 1.503, 5.723], [9.5, 3.864, 11.352], [2.027, 4.667, 6.792], [3.021, 7.024, 10.25], [2.726, 9.723, 15.757], [6.033, 2.592, 10.467], [0.05, 9.358, 9.093], [5.92, 4.06, 9.819], [4.828, 0.382, 10.338], [6.708, 0.893, 12.422], [2.56, 8.502, 12.216], [6.69, 4.342, 7.003], [7.545, 0.778, 5.379], [4.416, 7.71, 6.108], [2.776, 3.269, 6.383], [6.141, 1.037, 10.956], [5.593, 3.934, 8.145], [2.401, 5.958, 5.824], [9.656, 5.201, 7.654], [9.346, 6.672, 7.043], [8.027, 3.967, 14.669], [8.824, 0.057, 6.107], [4.071, 4.67, 12.257], [10.312, 7.622, 15.613], [0.761, 8.247, 10.092], [1.202, 10.078, 6.2], [2.55, 5.073, 8.28], [4.798, 6.534, 8.424], [9.154, 1.591, 14.031], [4.826, 4.797, 10.801], [6.364, 1.635, 6.136], [7.367, 4.812, 9.997], [6.475, 1.238, 7.718], [9.147, 2.869, 15.015], [3.366, 1.736, 6.49], [7.773, 1.135, 8.701], [0.888, 9.844, 7.79], [2.282, 8.442, 10.578], [8.456, 7.984, 7.368], [6.737, 3.186, 5.891], [0.857, 2.214, 12.393], [7.369, 0.353, 10.031], [1.851, 8.677, 5.607], [4.138, 8.616, 19.212], [4.306, 2.421, 22.833], [7.803, 7.422, 17.638], [7.81, 8.838, 19.116], [0.731, 3.535, 19.172], [2.555, 1.272, 23.257], [9.999, 9.67, 12.694], [5.09, 7.563, 12.647], [2.553, 10.338, 21.729], [6.058, 10.336, 21.728], [1.126, 1.783, 18.46], [4.305, 3.674, 21.251], [0.06, 3.694, 14.767], [6.058, 8.964, 23.198], [9.556, 8.963, 23.209], [7.816, 8.926, 21.246], [2.539, 4.655, 15.423], [2.553, 6.525, 23.258], [5.584, 8.92, 14.872], [4.306, 0.949, 21.442], [9.553, 5.083, 21.734], [7.805, 6.201, 21.438], [6.056, 1.272, 23.256], [2.57, 10.075, 19.486], [7.814, 3.623, 19.187], [4.305, 7.671, 22.83], [9.505, 6.108, 17.86], [0.797, 8.925, 21.246], [7.808, 3.676, 21.249], [9.332, 2.359, 19.268], [6.021, 4.909, 19.584], [7.827, 10.368, 17.711], [0.804, 0.952, 21.44], [2.552, 5.084, 21.736], [4.304, 6.198, 21.443], [2.487, 0.582, 17.346], [1.802, 1.874, 15.965], [6.057, 3.713, 23.204], [6.025, 1.189, 16.008], [7.807, 0.952, 21.437], [0.493, 4.435, 17.399], [9.589, 4.891, 19.6], [0.804, 3.674, 21.254], [2.551, 8.964, 23.197], [6.055, 6.523, 23.256], [7.807, 2.419, 22.831], [6.055, 5.085, 21.733], [5.837, 0.768, 17.838], [4.306, 8.924, 21.246], [2.515, 7.529, 19.087], [0.659, 10.025, 17.504], [6.176, 6.23, 17.893], [9.3, 8.848, 15.234], [4.442, 9.706, 17.491], [6.059, 10.075, 19.623], [7.807, 7.671, 22.829], [9.344, 6.25, 15.753], [9.551, 3.711, 23.207], [0.848, 8.643, 19.034], [4.251, 5.446, 15.414], [0.802, 7.672, 22.83], [2.605, 4.32, 19.475], [9.552, 6.52, 23.258], [9.556, 10.333, 21.731], [9.555, 1.268, 23.258], [0.803, 6.2, 21.442], [4.424, 3.597, 18.953], [6.274, 2.422, 18.929], [9.135, 2.166, 16.493], [9.697, 0.874, 17.968], [2.555, 3.714, 23.209], [0.804, 2.418, 22.836], [9.326, 1.214, 11.615], [6.572, 6.455, 14.686], [4.875, 4.605, 17.224], [4.138, 8.643, 15.891], [7.544, 8.493, 13.24], [7.393, 0.119, 14.641], [2.983, 5.921, 12.488], [8.18, 5.682, 14.488], [0.544, 4.815, 12.757], [9.357, 8.191, 13.366], [4.659, 7.129, 16.816], [9.632, 7.558, 19.324], [1.268, 10.46, 14.05], [5.917, 7.575, 19.319], [3.961, 1.837, 18.115], [9.135, 6.35, 13.142], [7.809, 4.887, 17.642], [1.308, 3.583, 16.006], [4.877, 4.66, 13.64], [9.559, 10.078, 19.609]]}, "run_times": ["melt and quench of 2 cells with the learned potential PET-MAD, 64 runs (164 atoms): 2,289 to 4,539 s each on 4 vCPUs (AMD EPYC, Intel Xeon).", "r²SCAN relaxation, 128 runs (164 atoms): 127 to 995 s each on 16 vCPUs (AMD EPYC, Intel Xeon).", "HSE06 single point, 4 runs (164 atoms): 463 to 758 s each on 16 vCPUs (AMD EPYC)."]}